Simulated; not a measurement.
{"film": "amorphous In–Ga oxide (In:Ga = 1:1)", "defect": "one H in an oxygen vacancy", "method": "Plane-wave PAW DFT in VASP 6.6.1, with the potentials In_d, Ga_d_GW, Zn, O and H, at 450 eV, in a periodic amorphous cell of about 72 metal atoms, made self-consistent at the one k-point (¼, ¼, ¼). Each run begins with a rough one in PBEsol, which in a charged cell gives a BRMIX warning, as it starts from neutral atoms. Every run is a single point at a structure that r²SCAN relaxed in our DFT code, in a cell that a learned potential had quenched. A defect's structure is a minimum from a search about one site. It needn't be the lowest there, nor its charge the stable one. The cell has one defect for about 100 O, and a uniform background cancels any charge. Its O are matched to the perfect film's by the least movement, which also names any vacant site, and a distance from the defect is from the nearest of that site and its H. r²SCAN and LAK are meta-GGAs, and HSE06 is a screened hybrid. A hyperfine coupling, as ESR or ENDOR sees it, is between the cell's one unpaired electron and a nucleus, with the atoms at rest, scalar relativity and no spin–orbit coupling. It has an isotropic (Fermi contact) part and a dipolar one, and its principal values include both. The core's polarisation is included for O, and left out for the metals. The nuclear g-factors are 5.586 for ¹H, −0.758 for ¹⁷O, 1.231 for ¹¹⁵In, 1.344 for ⁶⁹Ga and 0.350 for ⁶⁷Zn, from PySCF's table. An atom's spin is that within its own sphere, so the atoms' spins add up to less than one, and H's small sphere holds only about 37% of a neutral H atom's. The spread is the share of the atoms over which the spin lies, by the participation ratio of their spins' sizes. The pattern's standard deviation is that in field of all the ESR lines together, resolved splittings included, from the couplings of all the cell's In, Ga and H, taken as those isotopes, over all directions, at a g of 2 and in a much greater field. It isn't one line's width, and where one nucleus gives most of it, ESR may see separate lines. In, Ga and Zn count as bonded to O within 2.65, 2.35 and 2.5 Å, and to H within 2.45, 2.2 and 2.25, and H to O within 1.3.", "film's_making": "The film is modelled by 8 cubic, periodic and stoichiometric cells of 180 atoms, with no surface and no hydrogen of their own. A learned potential cooled each from a melt, at 10 K/ps from 1,900 to 700 K, at no pressure. r²SCAN relaxed the cells to zero pressure, though a cube keeps a shear stress of about 1 GPa, and aged them: it put a vacancy (neutral, and +2) or a proton at each O, or a hydride beside each metal atom, relaxed, undid that and relaxed again, and kept any form that was over 0.04 eV lower with no O–O or metal–metal bond. A wider search can still find lower ones. A sputtered or ALD film isn't made so, and its structure may differ.", "known_errors": "Such a form is almost never the stable one, and many sites have none. Of about 2,100, 99% lay over the mean of the two neighbouring charges in HSE06, and a neutral H atom by 1.7 to 3.2 eV. In eight small radicals in r²SCAN, each element's largest principal values were on average within 3% of those of PySCF with all electrons. In another, whose spin lies in a p orbital of O, r²SCAN's isotropic part there was 50% too large, and HSE06's 4%. At a Zn with spin in its d shell, the core's term that is left out can exceed the isotropic coupling. In six defects' cells in r²SCAN, four k-points moved the largest isotropic coupling by at most 3%, though in three the gap closed, so a larger cell, which wasn't tried, might not hold the electron so. LAK's and HSE06's values are at r²SCAN's structure, and would differ at their own. No second code has repeated a film.", "lab_check": "Against the largest principal values at ten nuclei, of interstitial Zn in ZnSe, H in CaF₂, muonium in MgO and the radicals ZnH, GaO and InO, HSE06's median miss was 5%, with eight within 30%, which passes our bars of 15% and three quarters. r²SCAN's was 5%, and LAK's 6%. But the only Ga and In among them, in GaO and InO, were 46 and 68% too small in HSE06, 30 and 44% in r²SCAN, and 10 and 12% in LAK. We found no measured coupling of a vacancy, or in a film.", "series": "Hyperfine couplings: single H atoms in oxygen vacancies in amorphous In–Ga oxide (In:Ga = 1:1)", "cell": {"name": "cell 5, site 135", "atoms_with_no_defect": "In36 Ga36 O108", "side_Å": 13.21, "film's_density_g/cm³": 6.02}, "charge": "0", "hydrogen_is": "H on metal", "metals_about_the_vacant_site_in_the_perfect_film": "In3Ga", "atoms_within_4_Å_of_the_defect_or_described_below,_by_their_numbers_in_this_cell,_xyz_in_Å": "the vacant site: -0.91 0.23 0.00; H 179: 0.00 0.00 0.00; Ga 61: 0.25 -1.10 1.09; O 148: -2.39 0.58 0.88; In 9: -1.31 2.19 1.54; In 27: -3.50 0.07 -0.79; O 117: 2.01 -0.88 1.64; O 160: -2.18 0.80 -2.38; O 73: -0.35 -2.83 0.49; O 119: 0.49 -1.85 -2.17; O 163: -0.60 -1.07 2.72; In 24: 0.64 2.28 -2.03; O 134: -2.58 -1.81 -1.70; O 144: 0.36 1.61 2.67; In 30: -2.64 -0.64 2.54; In 16: -1.15 -0.95 -2.99; O 103: 3.03 0.01 -1.25; O 164: -0.12 3.62 0.65; O 130: -2.80 3.28 0.24; In 17: 2.35 1.13 2.57; Ga 56: 0.59 -3.43 -1.15; O 140: 2.37 -2.73 -0.66; Ga 69: 2.49 -1.55 -2.22; O 135: -3.60 -2.08 1.25; O 171: 2.39 2.89 -0.95; In 34: -2.56 -3.34 -0.20; In 11: 3.84 -0.86 0.47; In 7: 0.33 5.20 -3.56; In 14: 1.92 0.92 -4.80; O 133: 0.80 3.13 -4.17", "electrons": "one more than O²⁻, OH⁻, H⁻ and H₂ need", "spin's_spread": {"r²SCAN": 0.022, "LAK": 0.022, "HSE06": 0.019}, "atom_with_the_most_spin_in_its_sphere": {"r²SCAN": "In 24", "LAK": "In 24", "HSE06": "In 24"}, "nuclei,_which_are_any_H_and_the_atoms_with_the_most_spin_or_contact_density": [{"nucleus": "¹H of atom 179", "neighbours_(and_how_many_O_each_metal_has)": "Ga at 1.57 Å (3 O); nearest O at 2.61 and 2.74 Å", "spin_in_s,_p_and_d": {"r²SCAN": "0.007 0.001 0.000", "LAK": "0.007 0.001 0.000", "HSE06": "0.005 0.001 0.000"}, "isotropic_coupling_MHz": {"r²SCAN": 27.5, "LAK": 26.5, "HSE06": 20.5}, "principal_values_MHz": {"r²SCAN": [24.0, 24.1, 34.2], "LAK": [23.0, 23.1, 33.4], "HSE06": [16.9, 17.0, 27.6]}}, {"nucleus": "¹¹⁵In of atom 24", "neighbours": "O at 2.05, 2.15 and 2.30 Å; nearest metal Ga at 3.18 Å", "from_the_defect_Å": 3.12, "in_the_perfect_film": "O at 2.03, 2.09, 2.17, 2.22 and 2.23 Å; nearest metal Ga at 3.09 Å", "moved_from_there_Å": 1.55, "spin_in_s,_p_and_d": {"r²SCAN": "0.220 0.107 -0.005", "LAK": "0.232 0.109 -0.009", "HSE06": "0.250 0.102 -0.001"}, "isotropic_coupling_MHz": {"r²SCAN": 6990, "LAK": 7346, "HSE06": 7150}, "principal_values_MHz": {"r²SCAN": [6888, 6889, 7192], "LAK": [7238, 7241, 7560], "HSE06": [7045, 7046, 7358]}}, {"nucleus": "¹⁷O of atom 171", "neighbours_(and_how_many_O_each_metal_has)": "Ga at 1.85 Å (4 O), Ga at 1.89 Å (4 O), In at 2.15 Å (3 O)", "from_the_defect_Å": 3.87, "in_the_perfect_film": "Ga at 1.86 Å (4 O), Ga at 1.90 Å (4 O), In at 2.17 Å (5 O)", "moved_from_there_Å": 0.45, "spin_in_s,_p_and_d": {"r²SCAN": "0.006 0.048 0.000", "LAK": "0.006 0.050 0.000", "HSE06": "0.006 0.049 0.000"}, "isotropic_coupling_MHz": {"r²SCAN": -49.7, "LAK": -51.4, "HSE06": -51.9}, "principal_values_MHz": {"r²SCAN": [-39.7, -40.2, -69.2], "LAK": [-42.0, -42.3, -70.0], "HSE06": [-41.7, -42.2, -71.8]}}, {"nucleus": "¹⁷O of atom 133", "neighbours_(and_how_many_O_each_metal_has)": "Ga at 1.86 Å (4 O), In at 2.20 Å (6 O), In at 2.30 Å (3 O), In at 2.56 Å (6 O)", "from_the_defect_Å": 5.27, "in_the_perfect_film": "Ga at 1.83 Å (4 O), In at 2.03 Å (5 O), In at 2.24 Å (6 O)", "moved_from_there_Å": 0.22, "spin_in_s,_p_and_d": {"r²SCAN": "0.005 0.049 0.000", "LAK": "0.005 0.049 0.000", "HSE06": "0.006 0.049 0.000"}, "isotropic_coupling_MHz": {"r²SCAN": -44.0, "LAK": -43.7, "HSE06": -46.2}, "principal_values_MHz": {"r²SCAN": [-34.2, -34.3, -63.4], "LAK": [-34.5, -34.7, -61.9], "HSE06": [-36.1, -36.4, -66.3]}}, {"nucleus": "⁶⁹Ga of atom 61", "neighbours": "O at 1.84, 1.86 and 1.92 Å; H at 1.57 Å; nearest metal Ga at 3.25 Å", "from_the_defect_Å": 1.57, "in_the_perfect_film": "O at 1.83, 1.87, 1.88 and 1.89 Å; nearest metal In at 3.09 Å", "moved_from_there_Å": 0.23, "spin_in_s,_p_and_d": {"r²SCAN": "0.006 0.010 0.001", "LAK": "0.007 0.011 0.001", "HSE06": "0.005 0.008 0.001"}, "isotropic_coupling_MHz": {"r²SCAN": 106, "LAK": 123, "HSE06": 99}, "principal_values_MHz": {"r²SCAN": [99, 100, 119], "LAK": [115, 116, 137], "HSE06": [94, 94, 111]}}, {"nucleus": "¹¹⁵In of atom 14", "neighbours": "O at 2.06, 2.08, 2.15, 2.24, 2.40 and 2.56 Å; nearest metal Ga at 3.06 Å", "from_the_defect_Å": 5.25, "in_the_perfect_film": "O at 2.09, 2.15, 2.16, 2.18, 2.20 and 2.24 Å; nearest metal Ga at 2.99 Å", "moved_from_there_Å": 0.64, "spin_in_s,_p_and_d": {"r²SCAN": "0.001 0.002 0.001", "LAK": "0.001 0.001 0.001", "HSE06": "0.002 0.002 0.001"}, "isotropic_coupling_MHz": {"r²SCAN": 46.8, "LAK": 23.3, "HSE06": 48.6}, "principal_values_MHz": {"r²SCAN": [43.0, 43.4, 54.1], "LAK": [19.6, 20.1, 30.2], "HSE06": [44.4, 44.6, 56.7]}}, {"nucleus": "¹¹⁵In of atom 7", "neighbours": "O at 2.07, 2.15, 2.18, 2.20, 2.27 and 2.28 Å; nearest metal Ga at 3.20 Å", "from_the_defect_Å": 6.24, "in_the_perfect_film": "O at 2.03, 2.09, 2.09, 2.23 and 2.29 Å; nearest metal Ga at 3.23 Å", "moved_from_there_Å": 0.17, "spin_in_s,_p_and_d": {"r²SCAN": "0.003 0.001 0.000", "LAK": "0.003 0.000 0.000", "HSE06": "0.003 0.001 0.000"}, "isotropic_coupling_MHz": {"r²SCAN": 101, "LAK": 81, "HSE06": 96}, "principal_values_MHz": {"r²SCAN": [100, 100, 104], "LAK": [80, 80, 84], "HSE06": [94, 94, 98]}}], "ESR_pattern's_standard_deviation_mT": {"whole": {"r²SCAN": 717.5, "LAK": 754.0, "HSE06": 733.9}, "without_the_nucleus_that_adds_most": {"r²SCAN": 12.8, "LAK": 10.3, "HSE06": 12.2}}, "run_times": ["r²SCAN single point with spin, and hyperfine couplings, in VASP (180 atoms): 2,492 s on 16 vCPUs (AMD EPYC).", "LAK single point with spin, and hyperfine couplings, in VASP (180 atoms): 2,888 s on 16 vCPUs (AMD EPYC).", "HSE06 single point with spin, and hyperfine couplings, in VASP (180 atoms): 3,303 s on 32 vCPUs (Intel Xeon)."]}